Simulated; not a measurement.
{"formula": "BaCe2ZnP4", "space_group": "Cmcm", "property": "orbital make-up of the electronic states", "method": {"name": "r²SCAN+rVV10, with Löwdin's projections of the states", "program": "our DFT code", "known_error": "In our tests on 61 crystals, our DFT code and VASP agreed within 0.05 eV on a centre and 1 point on a share nine times in ten, but another choice of orbitals often changes a share by 10 to 60% of itself, and typically moves a centre by 0.1 eV, or by 0.3 for an early metal's d and 0.7 for a metal's p."}, "notes": ["Our DFT code projects the states on free atoms' orbitals, made orthogonal by Löwdin's method, and our own script averages over energy, so counts and shares are approximate.", "A shell's centre is the mean energy of the middle 80% of its filled states, over all its element's atoms, and its marks are the means around their 10% and 90% points. Its count includes its share of the bonds, so a formally empty shell has one too.", "In our tests against measurement (in arXiv:1505.05245 and arXiv:2007.11150), r²SCAN put the d states of Zn and Cd 1.6 to 3.2 eV too high.", "Energies are from the valence-band top, and states are counted down to −12 eV, or −17 for Ba 5p, Ce 5d, Zn 3d and P 3p. A shell may have gaps between its marks, so its centre is a mean and needn't be a level. Weight in a distant band can pull a mark far out, and the centre too.", "The shares of the highest filled and the lowest empty state are means over any states that are degenerate with them. Those within 0.3 eV can differ, since a flatter band nearby can outweigh that state.", "The rest of the states lies in shells that aren't named, such as most elements' outer s, or in no orbital, as between the atoms. Most metals' empty p shells aren't projected on, so their neighbours' counts and shares take in part of that weight.", "The empty d shell of Ba is projected on for the shares, and not for the counts.", "The d shells of Ba and Ce are wide enough to take in part of the neighbours' states, so their weight in the filled states can be too high.", "These states are calculated without spin–orbit coupling, which would split Ba 5p and Ce 4f.", "The remaining notes are on the crystal's structure and ground state.", "r²SCAN leaves the 4f electron of trivalent Ce at the Fermi level, which can make an insulator a metal. A partly filled 4f shell has several states in r²SCAN, and a calculation can end in one that is up to 0.1 eV per atom above the lowest."], "caution": "The crystal's structure or ground state is in some doubt; see the notes after the results.", "structure": {"cell": {"a": 4.13, "b": 13.932, "c": 13.795}, "sites": [["Ba", "4c", 0, 0.1088, 0.25], ["Ce", "8f", 0, 0.3674, 0.0571], ["Zn", "4c", 0, 0.8414, 0.25], ["P", "4a", 0, 0, 0], ["P", "4c", 0, 0.433, 0.25], ["P", "8f", 0, 0.2599, 0.6125]], "relaxed_in": "r²SCAN+rVV10", "starting_structure": "a calculated one from the Alexandria database"}, "values": {"filled_shells": {"Ba 5p": {"electrons_per_atom": 6.0, "centre_eV": -12.61, "lower_mark_eV": -12.9, "upper_mark_eV": -11.8}, "Ce 5d": {"electrons_per_atom": 2.4, "centre_eV": null, "lower_mark_eV": null, "upper_mark_eV": -0.8}, "Ce 4f": {"electrons_per_atom": 1.0, "centre_eV": -0.55, "lower_mark_eV": -1.7, "upper_mark_eV": -0.2}, "Zn 3d": {"electrons_per_atom": 9.9, "centre_eV": -6.74, "lower_mark_eV": -7.2, "upper_mark_eV": -6.5}, "P 3p": {"electrons_per_atom": 4.0, "centre_eV": -1.47, "lower_mark_eV": -3.3, "upper_mark_eV": -0.4}}, "shares_within_0.3_eV_of_the_valence_band_top_percent": {"P 3p": 57, "Ce 4f": 33, "Ce 5d": 3, "Ba 5d": 3, "Zn 3d": 1, "the rest": 3}, "shares_within_0.3_eV_of_the_conduction_band_bottom_percent": {"Ce 4f": 94, "Ce 5d": 4, "Ba 5d": 1, "the rest": 1}, "shares_of_the_highest_filled_state_percent": {"Ce 4f": 48, "P 3p": 48, "Ba 5d": 2, "Zn 3d": 1, "the rest": 2}, "shares_of_the_lowest_empty_state_percent": {"Ce 4f": 50, "Ce 5d": 32, "Ba 5d": 11, "P 3p": 3, "the rest": 5}}, "ground_state": {"method": "r²SCAN+rVV10", "program": "our DFT code", "energy_above_hull_meV_per_atom": 45, "magnetic_order": "none"}, "notes_on_the_results": {"notes": ["Part of Ce 5d lies far down, among the s bands, which pull its lower mark down to −9.0 eV, and can pull its centre too, which comes out at −2.64 eV, so neither is given as a value.", "The highest energy at which Ba 5p holds most of the states is −12.30 eV, and the next band begins 1.80 eV above that.", "The remaining notes are on the crystal's structure and ground state.", "At its size, the gap in r²SCAN+rVV10 is typically 20 to 40% too narrow, by our tests, and can be under half the real one.", "Its Ce comes out tetravalent, with no moment, which is doubtful in a compound without N, O, F or Cl: in our tests Ce was trivalent in all 30 such compounds that had a gap and a measured structure, though most of their formulas ask for that. So the real crystal, if it exists, may have moments on Ce, and then a narrower gap or none, whatever the method's usual error."]}, "run_times": {"this_property": ["Our DFT code, r²SCAN+rVV10 single point with density of states, 2 runs (16 atoms, 192 k-points, 784-point k-mesh for the density of states): 33 s to 2.0 min each on 16 vCPUs.", "Of these, the runs added for the analysis of the shells (methods run: r²SCAN+rVV10) used 8.8 vCPU-minutes.", "Of these, the runs added for the analysis of the band edges (methods run: r²SCAN+rVV10) used 33 vCPU-minutes.", "A calculation may also rest on runs that weren't added for it."]}}